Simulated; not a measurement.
{"formula": "SrSn3I8", "space_group": "R-3m", "property": "relaxed structure and formation energy", "method": {"name": "r²SCAN+rVV10", "program": "our DFT code", "known_error": "On layered crystals in our tests, it missed measured formation enthalpies by 0.08 eV per atom and volumes by 1.9% on average. Its competing phases and elements may have used any of our builds. Put on one zero, their energies agreed within 0.13 meV per atom in nine of ten, but about one magnetic run in fifty ended in another state."}, "notes": ["A learned potential took the relaxation's first steps, and DFT finished it. No distortion of lower symmetry was looked for, except any that an order of spins or orbitals brings, so the crystal may be unstable against one.", "The values with spin–orbit coupling rest on a further run, with no atom moved. All the others leave it out. In our tests on six compounds, our DFT code and VASP differed by 0.01 eV per atom on average in the coupling's effect on the formation energy.", "The hull is built from a list of measured and predicted phases of these elements, in the same method. Most of those were relaxed by a learned potential and then loosely by DFT, which in a few left the potential's cell as it was.", "A label such as I1 counts that element's sites, in the structure's order.", "Our list of phases has no other structure of this formula, so none was compared.", "The gap of a halide in r²SCAN+rVV10 is typically 25 to 35% too narrow, by our tests.", "With spin–orbit coupling a gap in r²SCAN+rVV10 is usually too narrow, so it needn't be nearer the real one than the gap without."], "structure": {"cell": {"a": 9.108, "c": 21.103}, "sites": [["Sr", "3a", 0, 0, 0], ["Sn", "9e", 0.5, 0, 0], ["I", "6c", 0, 0, 0.2466], ["I", "18h", 0.1631, 0.8369, 0.5795]], "relaxed_in": "r²SCAN+rVV10", "before_relaxation": {"source": "a guess, made by putting other elements into another crystal's structure, and relaxing or resizing it with learned potentials", "space_group": "R-3m", "cell": {"a": 9.186, "c": 22.023}, "sites": [["Sr", "3a", 0, 0, 0], ["Sn", "9e", 0.5, 0, 0], ["I", "6c", 0, 0, 0.2502], ["I", "18h", 0.1633, 0.8367, 0.5831]]}}, "values": {"formation_energy_eV_per_atom": -0.871, "energy_above_hull_meV_per_atom": 7, "cohesive_energy_eV_per_atom": 2.87, "band_gap_eV": 2.26, "gap_is_direct": false, "least_direct_gap_eV": 2.36, "density_g_per_cm3": 4.79, "volume_Å3_per_atom": 42.11, "magnetic_order": "none", "formation_energy_with_spin_orbit_eV_per_atom": -0.851, "band_gap_with_spin_orbit_eV": 2.15, "least_direct_gap_with_spin_orbit_eV": 2.21, "dimensions_of_bonding": 2, "is_polar": false, "nearest_neighbours_Å": {"Sn–I": 3.19, "Sr–I": 3.26}, "neighbours": {"Sr": "6 I at 3.26 Å [SrI₆ octahedron]", "Sn": "6 I (4 at 3.19 and 2 at 3.20 Å) [SnI₆ octahedron]", "I1": "3 Sn at 3.20 Å", "I2": "2 Sn at 3.19 Å and 1 Sr at 3.26 Å"}, "lowest_mixture_of_other_formulas": [{"formula": "SnI2", "space_group": "P3m1", "share_of_atoms": 0.75, "formation_energy_eV_per_atom": -0.523, "structure_is_by_analogy": true}, {"formula": "SrI2", "space_group": "Pnma", "share_of_atoms": 0.25, "formation_energy_eV_per_atom": -1.944, "structure_is_from": "the Materials Project"}], "energy_above_that_mixture_meV_per_atom": 7}, "notes_on_the_results": {"notes": ["Through its 6 I, Sr shares edges with 6 Sn. Through its 6 I, Sn shares edges with 2 Sr and 4 Sn.", "The strongest bonds, judged by their lengths, form layers, and the shortest contact between those is I–I at 4.23 Å.", "The formation energy is relative to fcc Sr (ferromagnetic in r²SCAN+rVV10, unlike the real metal; the moments lower that metal by about 8 meV per Sr atom), grey Sn and solid I₂.", "The relaxed crystal is itself among the listed phases, one built by analogy with a form of SrPb₃I₈.", "No moments survive from a start with parallel spins.", "The band gap is indirect, from the zone-boundary point k = (0, 0.5, 1) to the zone-boundary point k = (0, 0, 1.5). The least direct gap lies at the zone-boundary point k = (0, 0, 1.5). Here k is in the reciprocal axes of the conventional cell."]}, "run_times": {"relaxation_and_ground_state": ["The learned potential PET-MAD, first guess at the structure, which DFT may not use (12 atoms): 18 s on 4 vCPUs (Intel Xeon).", "Our DFT code, r²SCAN+rVV10 single point, 2 runs (12 atoms): 6 s (16 k-points) and 16 s (3×3×3 k-mesh, spin-polarised) on 4 vCPUs (Intel Xeon).", "Our DFT code, r²SCAN+rVV10 relaxation, 2 runs (12 atoms): 7 s (80 k-points, 2 steps) and 9 s (3×3×3 k-mesh, 6 steps) on 16 vCPUs (Intel Xeon).", "Our DFT code, r²SCAN+rVV10 single point with band energies, 2 runs (12 atoms, 3×3×3 k-mesh): 10 s (bands at 24 k-points) and 12 s (bands at 35 k-points) on 16 vCPUs (Intel Xeon).", "Our DFT code, r²SCAN+rVV10 single point with band energies (12 atoms, 3×3×3 k-mesh, bands at 8 k-points): 24 s on 4 vCPUs (Intel Xeon).", "Our DFT code, r²SCAN+rVV10+SOC single point with band energies, 2 runs (12 atoms, 16 k-points): 11 s (bands at 8 k-points) and 18 s (with a search for the band edges over many further k-points) on 16 vCPUs (Intel Xeon).", "Together these used 22 vCPU-minutes."]}}